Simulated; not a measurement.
{"formula": "CaZn2(PO4)2", "space_group": "P-1", "property": "infrared spectrum", "method": {"name": "r²SCAN, from the harmonic vibrations at Γ and the Born charges", "program": "dft", "known_error": "In our tests of r²SCAN on 200 measured infrared and Raman lines of 41 crystals, half of the frequencies were within 1.6% and nine in ten within 7%, soft ones worst, but no intensity was compared with a measurement."}, "notes": ["By symmetry, the optical modes are 39Ag, seen in Raman spectra alone; and 36Au, seen in infrared spectra alone.", "Only a few kinds of bond are examined in naming a mode's motion, so it may also stretch others.", "The lines are at their harmonic, transverse frequencies. Stability away from Γ wasn't calculated. Intensities are areas, averaged over directions and for a mole of the formula as it's written. A relative one has the largest as 100, and is null where symmetry forbids the line. Only the main shares of the kinetic energy are given.", "The remaining notes are on the crystal's structure and ground state.", "The gap in r²SCAN is typically 20 to 30% too narrow, by our tests."], "caution": "Some of these results are doubtful; see the notes after them.", "structure": {"cell": {"a": 4.963, "b": 8.411, "c": 8.955, "alpha": 113.74, "beta": 102.32, "gamma": 94.29}, "sites": [["Ca", "2i", 0.2236, 0.2319, 0.0552], ["Zn", "2i", 0.1631, 0.4213, 0.7156], ["Zn", "2i", 0.3795, 0.11, 0.4134], ["P", "2i", 0.1101, 0.7802, 0.6932], ["P", "2i", 0.3144, 0.7071, 0.1785], ["O", "2i", -0.0073, 0.6697, 0.1471], ["O", "2i", 0.0094, 0.3857, 0.293], ["O", "2i", 0.0405, 0.9395, 0.8299], ["O", "2i", 0.0588, 0.2259, 0.4792], ["O", "2i", 0.3793, 0.7539, 0.0425], ["O", "2i", 0.4243, 0.7876, 0.7025], ["O", "2i", 0.4352, 0.8674, 0.3556], ["O", "2i", 0.4365, 0.5495, 0.1948]], "relaxed_in": "r²SCAN", "starting_structure": "a calculated one from the Materials Project"}, "values": {"infrared_active_lines": 36, "strongest_line_cm-1": 1014, "its_intensity_km_per_mol": 1157, "total_intensity_km_per_mol": 7880, "highest_polar_longitudinal_frequency_cm-1": 1196, "lines": [{"frequency_cm-1": 69, "symmetry": "Ag", "relative_intensity": null, "raman_active": true, "kinetic_energy": "Zn 70%, O 20%"}, {"frequency_cm-1": 78, "symmetry": "Au", "relative_intensity": 1, "raman_active": false, "kinetic_energy": "Zn 59%, O 32%"}, {"frequency_cm-1": 80, "symmetry": "Ag", "relative_intensity": null, "raman_active": true, "kinetic_energy": "O 44%, Zn 39%"}, {"frequency_cm-1": 93, "symmetry": "Ag", "relative_intensity": null, "raman_active": true, "kinetic_energy": "Zn 64%, O 25%"}, {"frequency_cm-1": 95, "symmetry": "Ag", "relative_intensity": null, "raman_active": true, "kinetic_energy": "Zn 48%, O 35%, P 16%"}, {"frequency_cm-1": 117, "symmetry": "Ag", "relative_intensity": null, "raman_active": true, "kinetic_energy": "Zn 48%, O 35%"}, {"frequency_cm-1": 117, "symmetry": "Au", "relative_intensity": 1, "raman_active": false, "kinetic_energy": "Zn 52%, O 39%"}, {"frequency_cm-1": 130, "symmetry": "Ag", "relative_intensity": null, "raman_active": true, "kinetic_energy": "O 76%", "motion": "turns PO₄ groups"}, {"frequency_cm-1": 135, "symmetry": "Au", "relative_intensity": 1, "raman_active": false, "kinetic_energy": "Zn 51%, O 33%"}, {"frequency_cm-1": 144, "symmetry": "Au", "relative_intensity": 5, "raman_active": false, "kinetic_energy": "O 56%, Zn 30%"}, {"frequency_cm-1": 148, "symmetry": "Ag", "relative_intensity": null, "raman_active": true, "kinetic_energy": "O 59%, Zn 20%"}, {"frequency_cm-1": 154, "symmetry": "Ag", "relative_intensity": null, "raman_active": true, "kinetic_energy": "O 55%, Zn 23%"}, {"frequency_cm-1": 155, "symmetry": "Au", "relative_intensity": 5, "raman_active": false, "kinetic_energy": "O 63%, Zn 25%"}, {"frequency_cm-1": 160, "symmetry": "Au", "relative_intensity": 2, "raman_active": false, "kinetic_energy": "O 63%, Zn 16%"}, {"frequency_cm-1": 168, "symmetry": "Ag", "relative_intensity": null, "raman_active": true, "kinetic_energy": "O 60%, Ca 19%"}, {"frequency_cm-1": 176, "symmetry": "Ag", "relative_intensity": null, "raman_active": true, "kinetic_energy": "Ca 65%, O 23%"}, {"frequency_cm-1": 179, "symmetry": "Au", "relative_intensity": 7, "raman_active": false, "kinetic_energy": "O 65%, Zn 16%"}, {"frequency_cm-1": 185, "symmetry": "Au", "relative_intensity": 14, "raman_active": false, "kinetic_energy": "Ca 52%, O 31%"}, {"frequency_cm-1": 187, "symmetry": "Ag", "relative_intensity": null, "raman_active": true, "kinetic_energy": "O 60%, Zn 28%"}, {"frequency_cm-1": 188, "symmetry": "Ag", "relative_intensity": null, "raman_active": true, "kinetic_energy": "Ca 69%, O 18%"}, {"frequency_cm-1": 194, "symmetry": "Au", "relative_intensity": 18, "raman_active": false, "kinetic_energy": "O 45%, Ca 36%"}, {"frequency_cm-1": 200, "symmetry": "Au", "relative_intensity": 0, "raman_active": false, "kinetic_energy": "O 51%, Ca 30%"}, {"frequency_cm-1": 214, "symmetry": "Ag", "relative_intensity": null, "raman_active": true, "kinetic_energy": "O 43%, Zn 35%"}, {"frequency_cm-1": 220, "symmetry": "Au", "relative_intensity": 4, "raman_active": false, "kinetic_energy": "O 55%, Zn 33%"}, {"frequency_cm-1": 237, "symmetry": "Au", "relative_intensity": 18, "raman_active": false, "kinetic_energy": "Zn 40%, Ca 35%, O 21%"}, {"frequency_cm-1": 239, "symmetry": "Ag", "relative_intensity": null, "raman_active": true, "kinetic_energy": "O 57%, P 16%, Zn 16%"}, {"frequency_cm-1": 247, "symmetry": "Ag", "relative_intensity": null, "raman_active": true, "kinetic_energy": "O 50%, Zn 30%"}, {"frequency_cm-1": 256, "symmetry": "Au", "relative_intensity": 27, "raman_active": false, "kinetic_energy": "Ca 53%, O 29%"}, {"frequency_cm-1": 257, "symmetry": "Ag", "relative_intensity": null, "raman_active": true, "kinetic_energy": "Ca 41%, O 37%"}, {"frequency_cm-1": 261, "symmetry": "Au", "relative_intensity": 6, "raman_active": false, "kinetic_energy": "O 58%, Zn 30%"}, {"frequency_cm-1": 268, "symmetry": "Ag", "relative_intensity": null, "raman_active": true, "kinetic_energy": "O 50%, Zn 24%"}, {"frequency_cm-1": 306, "symmetry": "Ag", "relative_intensity": null, "raman_active": true, "kinetic_energy": "O 63%, P 18%"}, {"frequency_cm-1": 316, "symmetry": "Au", "relative_intensity": 15, "raman_active": false, "kinetic_energy": "O 57%, Zn 26%, P 16%"}, {"frequency_cm-1": 326, "symmetry": "Au", "relative_intensity": 2, "raman_active": false, "kinetic_energy": "O 87%"}, {"frequency_cm-1": 337, "symmetry": "Ag", "relative_intensity": null, "raman_active": true, "kinetic_energy": "O 52%, Zn 30%"}, {"frequency_cm-1": 343, "symmetry": "Au", "relative_intensity": 6, "raman_active": false, "kinetic_energy": "O 70%, Zn 23%"}, {"frequency_cm-1": 349, "symmetry": "Ag", "relative_intensity": null, "raman_active": true, "kinetic_energy": "O 74%, Zn 17%"}, {"frequency_cm-1": 357, "symmetry": "Au", "relative_intensity": 11, "raman_active": false, "kinetic_energy": "O 71%"}, {"frequency_cm-1": 364, "symmetry": "Ag", "relative_intensity": null, "raman_active": true, "kinetic_energy": "O 87%"}, {"frequency_cm-1": 392, "symmetry": "Ag", "relative_intensity": null, "raman_active": true, "kinetic_energy": "O 93%", "motion": "bends PO₄ groups"}, {"frequency_cm-1": 392, "symmetry": "Au", "relative_intensity": 2, "raman_active": false, "kinetic_energy": "O 97%", "motion": "bends PO₄ groups"}, {"frequency_cm-1": 408, "symmetry": "Au", "relative_intensity": 2, "raman_active": false, "kinetic_energy": "O 86%", "motion": "bends PO₄ groups"}, {"frequency_cm-1": 423, "symmetry": "Ag", "relative_intensity": null, "raman_active": true, "kinetic_energy": "O 86%", "motion": "bends PO₄ groups"}, {"frequency_cm-1": 481, "symmetry": "Au", "relative_intensity": 4, "raman_active": false, "kinetic_energy": "O 85%", "motion": "bends PO₄ groups"}, {"frequency_cm-1": 485, "symmetry": "Ag", "relative_intensity": null, "raman_active": true, "kinetic_energy": "O 90%", "motion": "bends PO₄ groups"}, {"frequency_cm-1": 518, "symmetry": "Au", "relative_intensity": 7, "raman_active": false, "kinetic_energy": "O 69%, P 29%", "motion": "bends PO₄ groups"}, {"frequency_cm-1": 521, "symmetry": "Ag", "relative_intensity": null, "raman_active": true, "kinetic_energy": "O 79%, P 18%", "motion": "bends PO₄ groups"}, {"frequency_cm-1": 549, "symmetry": "Ag", "relative_intensity": null, "raman_active": true, "kinetic_energy": "O 84%, P 15%", "motion": "bends PO₄ groups"}, {"frequency_cm-1": 550, "symmetry": "Au", "relative_intensity": 10, "raman_active": false, "kinetic_energy": "O 86%", "motion": "bends PO₄ groups"}, {"frequency_cm-1": 570, "symmetry": "Ag", "relative_intensity": null, "raman_active": true, "kinetic_energy": "O 82%", "motion": "bends PO₄ groups"}, {"frequency_cm-1": 571, "symmetry": "Au", "relative_intensity": 3, "raman_active": false, "kinetic_energy": "O 85%", "motion": "bends PO₄ groups"}, {"frequency_cm-1": 596, "symmetry": "Au", "relative_intensity": 19, "raman_active": false, "kinetic_energy": "O 73%, P 24%", "motion": "bends PO₄ groups"}, {"frequency_cm-1": 599, "symmetry": "Ag", "relative_intensity": null, "raman_active": true, "kinetic_energy": "O 71%, P 25%", "motion": "bends PO₄ groups"}, {"frequency_cm-1": 600, "symmetry": "Au", "relative_intensity": 17, "raman_active": false, "kinetic_energy": "O 75%, P 24%", "motion": "bends PO₄ groups"}, {"frequency_cm-1": 611, "symmetry": "Ag", "relative_intensity": null, "raman_active": true, "kinetic_energy": "O 76%, P 22%", "motion": "bends PO₄ groups"}, {"frequency_cm-1": 621, "symmetry": "Au", "relative_intensity": 16, "raman_active": false, "kinetic_energy": "O 75%, P 23%", "motion": "bends PO₄ groups"}, {"frequency_cm-1": 624, "symmetry": "Ag", "relative_intensity": null, "raman_active": true, "kinetic_energy": "O 76%, P 21%", "motion": "bends PO₄ groups"}, {"frequency_cm-1": 644, "symmetry": "Ag", "relative_intensity": null, "raman_active": true, "kinetic_energy": "O 80%, P 18%", "motion": "bends PO₄ groups"}, {"frequency_cm-1": 652, "symmetry": "Au", "relative_intensity": 14, "raman_active": false, "kinetic_energy": "O 84%", "motion": "bends PO₄ groups"}, {"frequency_cm-1": 937, "symmetry": "Ag", "relative_intensity": null, "raman_active": true, "kinetic_energy": "O 83%, P 16%", "motion": "stretches P–O"}, {"frequency_cm-1": 938, "symmetry": "Au", "relative_intensity": 68, "raman_active": false, "kinetic_energy": "O 77%, P 23%", "motion": "stretches P–O"}, {"frequency_cm-1": 940, "symmetry": "Au", "relative_intensity": 18, "raman_active": false, "kinetic_energy": "O 86%", "motion": "stretches P–O"}, {"frequency_cm-1": 971, "symmetry": "Ag", "relative_intensity": null, "raman_active": true, "kinetic_energy": "O 96%", "motion": "stretches P–O"}, {"frequency_cm-1": 974, "symmetry": "Au", "relative_intensity": 37, "raman_active": false, "kinetic_energy": "O 85%", "motion": "stretches P–O"}, {"frequency_cm-1": 990, "symmetry": "Ag", "relative_intensity": null, "raman_active": true, "kinetic_energy": "O 75%, P 25%", "motion": "stretches P–O"}, {"frequency_cm-1": 992, "symmetry": "Au", "relative_intensity": 51, "raman_active": false, "kinetic_energy": "O 70%, P 30%", "motion": "stretches P–O antisymmetrically"}, {"frequency_cm-1": 1012, "symmetry": "Ag", "relative_intensity": null, "raman_active": true, "kinetic_energy": "O 58%, P 41%", "motion": "stretches P–O antisymmetrically"}, {"frequency_cm-1": 1014, "symmetry": "Au", "relative_intensity": 100, "raman_active": false, "kinetic_energy": "O 59%, P 41%", "motion": "stretches P–O antisymmetrically"}, {"frequency_cm-1": 1030, "symmetry": "Ag", "relative_intensity": null, "raman_active": true, "kinetic_energy": "O 65%, P 35%", "motion": "stretches P–O antisymmetrically"}, {"frequency_cm-1": 1062, "symmetry": "Au", "relative_intensity": 54, "raman_active": false, "kinetic_energy": "O 58%, P 42%", "motion": "stretches P–O antisymmetrically"}, {"frequency_cm-1": 1068, "symmetry": "Au", "relative_intensity": 84, "raman_active": false, "kinetic_energy": "O 63%, P 37%", "motion": "stretches P–O antisymmetrically"}, {"frequency_cm-1": 1078, "symmetry": "Ag", "relative_intensity": null, "raman_active": true, "kinetic_energy": "O 60%, P 40%", "motion": "stretches P–O antisymmetrically"}, {"frequency_cm-1": 1088, "symmetry": "Ag", "relative_intensity": null, "raman_active": true, "kinetic_energy": "O 60%, P 40%", "motion": "stretches P–O antisymmetrically"}, {"frequency_cm-1": 1141, "symmetry": "Ag", "relative_intensity": null, "raman_active": true, "kinetic_energy": "O 58%, P 42%", "motion": "stretches P–O antisymmetrically"}, {"frequency_cm-1": 1161, "symmetry": "Au", "relative_intensity": 30, "raman_active": false, "kinetic_energy": "O 57%, P 43%", "motion": "stretches P–O antisymmetrically"}]}, "ground_state": {"method": "r²SCAN", "program": "dft", "energy_above_hull_meV_per_atom": 0, "magnetic_order": "none"}, "notes_on_the_results": {"notes": ["The second strongest line, at 1068 cm⁻¹, is 84% as strong as the strongest, so a small error could make them change places.", "The Born charges, as means over directions and each element's atoms, are 2.52 for Ca, 2.14 for Zn, 3.40 for P and −1.70 for O. A line's dipole needn't follow from the mean Born charges, since their principal values run from −2.78 to −0.92 for O."]}, "run_times": {"this_property": ["r²SCAN DFPT Γ-point phonons, permittivity and Born charges with their ground state (26 atoms, 40 k-points, further k-points of its own for the field's response): 97 s on 16 vCPUs (AMD EPYC)."]}}